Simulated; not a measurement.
{"formula": "Cr23C6", "space_group": "Fm-3m", "property": "formation and cohesive energy", "units": {"formation energy": "eV per atom", "cohesive energy": "eV per atom"}, "notes": ["The measured volume is a single paper's, mostly at room temperature, and other papers' can differ from it by 1 or 2%.", "These energies are for 0 K, without zero-point motion, and without spin–orbit coupling unless their method names it.", "The starting structure is a measured one from the Crystallography Open Database, with 29 atoms in the primitive cell.", "Each ground state has the lowest of a few collinear magnetic orders, which needn't be the real crystal's.", "A method without structure_from relaxed the crystal itself. Its time sums all of its runs on this crystal, with any search of magnetic orders. A method with structure_from starts from that ground state, whose runs its time leaves out, and so does one with relaxed_again_from, which then relaxes the crystal by its own method. Runs on elements and free atoms, which many crystals share, are mostly left out too. Machines differ, so like runs' times can differ severalfold. K-points are counted before symmetry."], "calculated": {"learned potentials": [{"method": "MACE-MPA-0 (a learned potential that was trained on PBE), at its own relaxed structure and not DFT's", "program": "UPET 0.3.1; MACE 0.3.16; ASE 3.30", "values": {"formation energy": -0.076}, "vCPU_hours": 0.29, "longest_run": "The learned potentials MACE-MPA-0, PET-MAD, PET-OMat and PET-OMATPES, relaxation in each (29 atoms): 47 s on 4 vCPUs (AMD EPYC)", "time_is_shared_with": ["PET-OMATPES", "PET-OMat"]}, {"method": "PET-OMat (a learned potential that was trained on PBE), at its own relaxed structure and not DFT's", "program": "UPET 0.3.1; MACE 0.3.16; ASE 3.30", "values": {"formation energy": -0.09}, "vCPU_hours": 0.29, "longest_run": "The learned potentials MACE-MPA-0, PET-MAD, PET-OMat and PET-OMATPES, relaxation in each (29 atoms): 47 s on 4 vCPUs (AMD EPYC)", "time_is_shared_with": ["PET-OMATPES", "MACE-MPA-0"]}, {"method": "PET-OMATPES (a learned potential that was trained on r²SCAN), at its own relaxed structure and not DFT's", "program": "UPET 0.3.1; MACE 0.3.16; ASE 3.30", "notes": ["In our tests against r²SCAN, PET-OMATPES's formation energies were typically 0.2 eV too low for each Cr (with a scatter of 0.15)."], "values": {"formation energy": -0.085}, "vCPU_hours": 0.29, "longest_run": "The learned potentials MACE-MPA-0, PET-MAD, PET-OMat and PET-OMATPES, relaxation in each (29 atoms): 47 s on 4 vCPUs (AMD EPYC)", "time_is_shared_with": ["PET-OMat", "MACE-MPA-0"]}], "the local density approximation": [{"method": "LDA", "program": "our DFT code", "notes": ["Its PAW files were made for PBE, and in tests two programs' LDA formation energies typically differed by 0.01 eV per atom, and by 0.02 in oxides."], "values": {"formation energy": -0.15}, "volume_above_measured_percent": -8.3, "magnetic_order": "none", "vCPU_hours": 1.4, "longest_run": "Our DFT code, LDA single point (29 atoms, 5×5×5 k-mesh, spin-polarised, light settings): 83 s on 4 vCPUs (AMD EPYC)"}], "GGAs": [{"method": "BLYP", "program": "our DFT code", "values": {"formation energy": -0.013}, "volume_above_measured_percent": 0.4, "magnetic_order": "none", "vCPU_hours": 5.5, "longest_run": "Our DFT code, BLYP single point, with its SCF unconverged (29 atoms, 5×5×5 k-mesh, spin-polarised, light settings): 3.5 min on 4 vCPUs (AMD EPYC)"}, {"method": "PBE", "program": "VASP 6.6.1", "values": {"formation energy": -0.076}, "volume_above_measured_percent": -2.9, "magnetic_order": "none"}, {"method": "PBE", "program": "our DFT code", "values": {"formation energy": -0.079}, "volume_above_measured_percent": -3.0, "magnetic_order": "none", "vCPU_hours": 2.1, "longest_run": "Our DFT code, PBE single point (29 atoms, 5×5×5 k-mesh, spin-polarised, light settings): 1.9 min on 16 vCPUs (Intel Xeon)"}, {"method": "PBEsol", "program": "our DFT code", "values": {"formation energy": -0.137}, "volume_above_measured_percent": -6.0, "magnetic_order": "none", "vCPU_hours": 2.1, "longest_run": "Our DFT code, PBEsol single point (29 atoms, 5×5×5 k-mesh, spin-polarised, light settings): 2.2 min on 16 vCPUs (AMD EPYC)"}, {"method": "PBEsol", "program": "VASP 6.6.1", "values": {"formation energy": -0.138}, "volume_above_measured_percent": -5.9, "magnetic_order": "none"}, {"method": "revPBE", "program": "our DFT code", "values": {"formation energy": -0.051}, "volume_above_measured_percent": -1.7, "magnetic_order": "none", "vCPU_hours": 2.3, "longest_run": "Our DFT code, revPBE single point (29 atoms, 5×5×5 k-mesh, spin-polarised, light settings): 2.3 min on 16 vCPUs (AMD EPYC)"}, {"method": "RPBE", "program": "our DFT code", "values": {"formation energy": -0.04}, "volume_above_measured_percent": -1.2, "magnetic_order": "none", "vCPU_hours": 7.0, "longest_run": "Our DFT code, RPBE relaxation (29 atoms, 5×5×5 k-mesh, spin-polarised, 9 steps): 4.2 min on 16 vCPUs (AMD EPYC)"}], "GGAs with dispersion forces": [{"method": "BEEF-vdW", "program": "VASP 6.6.1", "values": {"formation energy": -0.039}, "volume_above_measured_percent": -2.6, "magnetic_order": "none"}, {"method": "optB86b-vdW", "program": "VASP 6.6.1", "values": {"formation energy": -0.117}, "volume_above_measured_percent": -4.5, "magnetic_order": "none"}, {"method": "optB88-vdW", "program": "VASP 6.6.1", "values": {"formation energy": -0.09}, "volume_above_measured_percent": -3.2, "magnetic_order": "none"}, {"method": "PBE+D3", "program": "our DFT code", "values": {"formation energy": -0.104}, "volume_above_measured_percent": -5.3, "magnetic_order": "none", "vCPU_hours": 2.4, "longest_run": "Our DFT code, PBE+D3 single point (58 atoms, 64 k-points, spin-polarised, light settings): 2.0 min on 16 vCPUs (AMD EPYC)"}, {"method": "rev-vdW-DF2", "program": "VASP 6.6.1", "values": {"formation energy": -0.114}, "volume_above_measured_percent": -4.3, "magnetic_order": "none"}, {"method": "revPBE+D3", "program": "our DFT code", "values": {"formation energy": -0.11}, "volume_above_measured_percent": -6.3, "magnetic_order": "none", "vCPU_hours": 2.5, "longest_run": "Our DFT code, revPBE+D3 single point (58 atoms, 64 k-points, spin-polarised, light settings): 2.2 min on 16 vCPUs (AMD EPYC)"}, {"method": "rVV10", "program": "VASP 6.6.1", "values": {"formation energy": -0.028}, "volume_above_measured_percent": -1.4, "magnetic_order": "none"}, {"method": "vdW-DF-cx", "program": "VASP 6.6.1", "values": {"formation energy": -0.138}, "volume_above_measured_percent": -5.4, "magnetic_order": "none"}, {"method": "vdW-DF2", "program": "VASP 6.6.1", "values": {"formation energy": 0.032}, "volume_above_measured_percent": 2.3, "magnetic_order": "none"}, {"method": "vdW-DF3-opt2", "program": "VASP 6.6.1", "values": {"formation energy": -0.118}, "volume_above_measured_percent": -4.6, "magnetic_order": "none"}, {"method": "BEEF-vdW, with its ensemble's spread", "program": "VASP 6.6.1", "relaxed_again_from": "r²SCAN", "uncertainty_of_the_calculation": {"formation energy": 0.1}, "values": {"formation energy": -0.039}}], "meta-GGAs": [{"method": "LAK", "program": "VASP 6.6.1", "values": {"formation energy": 0.208}, "volume_above_measured_percent": 12.8, "magnetic_order": "ferrimagnetic, undecided"}, {"method": "OFR2", "program": "VASP 6.6.1", "notes": ["In our tests this functional took one or more elements, which it isn't run on, to energies that seem too low by over 0.1 eV per atom. A compound could do the same."], "values": {"formation energy": -0.065}, "volume_above_measured_percent": -5.1, "magnetic_order": "none"}, {"method": "revTPSS", "program": "VASP 6.6.1", "notes": ["In our tests this functional took one or more elements, which it isn't run on, to energies that seem too low by over 0.1 eV per atom. A compound could do the same."], "values": {"formation energy": -0.099}, "volume_above_measured_percent": -5.2, "magnetic_order": "none"}, {"method": "r²SCAN", "program": "our DFT code", "values": {"formation energy": 0.092, "cohesive energy": 4.25}, "volume_above_measured_percent": 1.9, "magnetic_order": "ferrimagnetic, undecided", "vCPU_hours": 141, "longest_run": "Our DFT code, r²SCAN relaxation (29 atoms, 5×5×5 k-mesh, spin-polarised, 15 steps): 54 min on 16 vCPUs (AMD EPYC)"}, {"method": "r²SCAN", "program": "VASP 6.6.1", "values": {"formation energy": 0.094, "cohesive energy": 4.23}, "volume_above_measured_percent": 0.2, "magnetic_order": "ferrimagnetic, undecided"}, {"method": "r²SCAN+D3", "program": "our DFT code", "values": {"formation energy": 0.072}, "volume_above_measured_percent": -2.0, "magnetic_order": "ferrimagnetic, undecided", "vCPU_hours": 125, "longest_run": "Our DFT code, r²SCAN+D3 single point (58 atoms, 64 k-points, spin-polarised, light settings): 20 min on 32 vCPUs (AMD EPYC)"}, {"method": "r²SCAN+D4", "program": "our DFT code", "values": {"formation energy": 0.075}, "volume_above_measured_percent": -0.6, "magnetic_order": "ferrimagnetic, undecided", "vCPU_hours": 97, "longest_run": "Our DFT code, r²SCAN+D4 single point, with its SCF unconverged (29 atoms, 5×5×5 k-mesh, spin-polarised, light settings): 20 min on 16 vCPUs (Intel Xeon)"}, {"method": "r²SCAN+rVV10", "program": "our DFT code", "values": {"formation energy": 0.071, "cohesive energy": 4.5}, "volume_above_measured_percent": -0.8, "magnetic_order": "ferrimagnetic, undecided", "vCPU_hours": 123, "longest_run": "Our DFT code, r²SCAN+rVV10 single point (58 atoms, 64 k-points, spin-polarised, light settings): 27 min on 32 vCPUs (AMD EPYC)"}, {"method": "SCAN", "program": "VASP 6.6.1", "values": {"formation energy": 0.101}, "volume_above_measured_percent": -1.6, "magnetic_order": "ferrimagnetic, undecided"}], "hybrid functionals": [{"method": "B3LYP", "program": "our DFT code", "values": {"formation energy": 0.205}, "volume_above_measured_percent": 16.6, "magnetic_order": "ferrimagnetic, undecided", "vCPU_hours": 467, "longest_run": "Our DFT code, B3LYP relaxation (29 atoms, 3×3×3 k-mesh, spin-polarised, 8 steps): 95 min on 32 vCPUs (AMD EPYC)"}, {"method": "HSE06", "program": "our DFT code", "values": {"formation energy": 0.191}, "volume_above_measured_percent": 15.6, "magnetic_order": "ferrimagnetic, undecided", "vCPU_hours": 313, "longest_run": "Our DFT code, HSE06 relaxation (29 atoms, 3×3×3 k-mesh, spin-polarised, 7 steps): 3.0 h on 32 vCPUs (AMD EPYC)"}, {"method": "HSE06+D3", "program": "our DFT code", "values": {"formation energy": 0.168}, "volume_above_measured_percent": 10.1, "magnetic_order": "ferrimagnetic, undecided", "vCPU_hours": 293, "longest_run": "Our DFT code, HSE06 single point with band energies (29 atoms, 60 k-points, bands at 12 k-points, spin-polarised): 99 min on 32 vCPUs (Intel Xeon)"}, {"method": "HSEsol", "program": "our DFT code", "values": {"formation energy": 0.157}, "volume_above_measured_percent": 10.6, "magnetic_order": "ferrimagnetic, undecided", "vCPU_hours": 237, "longest_run": "Our DFT code, HSEsol relaxation (29 atoms, 3×3×3 k-mesh, spin-polarised, 7 steps): 71 min on 32 vCPUs (AMD EPYC)"}, {"method": "PBE0", "program": "our DFT code", "values": {"formation energy": 0.195}, "volume_above_measured_percent": 15.2, "magnetic_order": "ferrimagnetic, undecided", "vCPU_hours": 554, "longest_run": "Our DFT code, PBE0 single point (29 atoms, 3×3×3 k-mesh, spin-polarised): 2.4 h on 32 vCPUs (AMD EPYC)"}, {"method": "r²SCAN0", "program": "our DFT code", "values": {"formation energy": 0.205}, "volume_above_measured_percent": 18.7, "magnetic_order": "ferrimagnetic, undecided", "vCPU_hours": 763, "longest_run": "Our DFT code, r²SCAN0 relaxation (29 atoms, 3×3×3 k-mesh, spin-polarised, 13 steps): 2.1 h on 32 vCPUs (AMD EPYC)"}, {"method": "r²SCANh", "program": "our DFT code", "values": {"formation energy": 0.157}, "volume_above_measured_percent": 13.0, "magnetic_order": "ferrimagnetic, undecided", "vCPU_hours": 404, "longest_run": "Our DFT code, r²SCANh relaxation (29 atoms, 3×3×3 k-mesh, spin-polarised, 7 steps): 58 min on 32 vCPUs (Intel Xeon)"}]}, "without_a_value": [{"methods": ["AM05 in VASP"], "why": "It ran, and gave no value of this that we count. Its report says: Elemental C couldn't be calculated in AM05, so there is no formation energy."}, {"methods": ["r²SCAN in ABINIT"], "why": "It gave no result. It was stopped before it finished."}, {"methods": ["PBE+U in our DFT code"], "why": "Our set-up doesn't run it: PBE+U's Hubbard U and elements' energies were fitted to oxides, and don't hold in an alloy."}, {"methods": ["MS2 in VASP"], "why": "It gave no result. The electrons did not reach self-consistency."}, {"methods": ["r²SCAN-L in VASP"], "why": "It gave no result. The electrons settled in another state when the bands were calculated."}, {"methods": ["AFQMC on cohesion, on r²SCAN in our DFT code"], "why": "Our set-up doesn't run it: As it's set up here, AFQMC walks closed shells at one k-point, so it takes only an insulator without moments, and this crystal isn't one."}, {"methods": ["diffusion Monte Carlo on cohesion, on r²SCAN in our DFT code"], "why": "Our set-up doesn't run it: As it's set up here, diffusion Monte Carlo takes only an insulator without moments, and this crystal isn't one."}, {"methods": ["the RPA on formation and cohesion, on r²SCAN in our DFT code"], "why": "Our set-up doesn't run it: For the magnetic cell of this crystal, with 29 atoms in 308 Å³, one of the RPA's runs could outlast the 20 hours on 32 vCPUs that a run is given here. The time also goes by a cell's electrons and its symmetry, and is longer for a metal, a magnet or a narrow gap, which take a finer k-mesh here. That goes by its ground state in r²SCAN, and not by the real crystal."}], "notes_on_the_results": {"notes_on_several_methods": [{"methods": ["B3LYP", "HSE06", "HSE06+D3", "HSEsol", "PBE0", "r²SCAN0", "r²SCANh"], "note": "Its relaxed structure has space group P1."}]}}